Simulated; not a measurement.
{"formula": "Sr2GaGeN", "space_group": "P2_1/m", "property": "point defect", "of": {"defect": "Cr on Ga's site"}, "method": {"name": "r²SCAN supercell at one k-point, searched from several starting structures in PBEsol, corrected for its size, and set against HSE06's band edges", "program": "VASP 6.6.1, with our DFT code for the band edges and the permittivity, and pydefect 0.10.1 for the correction", "known_error": "Twenty-nine levels of Ti to Cu, nearly all in tetrahedral semiconductors, were 0.2 eV from measured ones on average, but both in gaps of over 3.5 eV were 0.8 too high; formation energies were 0.5 eV off for Schottky and Frenkel pairs, nearly all in halides, and a like calculation of neutral oxygen vacancies was 0.8 eV off."}, "notes": ["Charges from +3 to −1 were calculated, in a supercell of 50 atoms whose images lie 10.1 Å apart. There, at one mean-value k-point, away from Γ, VASP relaxed 26 defect structures with PBEsol, and then, with r²SCAN, the best at each charge that the defect held. A relaxation stops, often at its first step in the second functional, once it is predicted to gain under 4 meV more in the first or 8 meV in the second, and that gain is counted. One that runs out of steps may have up to 50 meV left. The size correction (after Kumagai and Oba) uses a static permittivity of 15 to 29 by axis.", "Where Cr has a partly filled d or f shell, its levels are less sure, since r²SCAN misplaces such a shell.", "N₂ is taken as no richer than at 1000 K and 1 bar, and all else is at 0 K."], "caution": "Some of these results are doubtful; see the notes after them.", "structure": {"cell": {"a": 6.915, "b": 4.065, "c": 8.772, "beta": 108.63}, "sites": [["Sr", "2e", 0.1871, 0.25, 0.3776], ["Sr", "2e", 0.2016, 0.25, 0.9661], ["Ga", "2e", 0.5351, 0.25, 0.7533], ["Ge", "2e", 0.6747, 0.25, 0.2987], ["N", "2e", 0.8224, 0.25, 0.8293]], "relaxed_in": "r²SCAN", "starting_structure": "a calculated one from the Materials Project"}, "values": {"host_band_gap_eV": 0.5, "stable_charges": [0], "transition_levels": [], "formation_energy_with_fermi_level_at_valence_band_top_eV": {"+2": 2.89, "+1": 1.96, "0": 1.95, "-1": 2.5}, "formation_energy_with_fermi_level_in_mid_gap_eV": 1.95, "growth_for_these_energies": {"favours_the_defect": "most", "chemical_potentials_from_elements_at_0_K_eV": {"Cr": -1.22, "Ga": -0.47}, "in_equilibrium_with": ["solid Sr₃Ga₂Ge₂ (structure by analogy)", "solid SrGe from the Materials Project", "solid Sr₅Cr₂N₇ (structure by analogy)", "solid SrGaGe from the Materials Project"]}, "unpaired_electrons": {"0": 3}}, "ground_state": {"method": "r²SCAN", "program": "our DFT code", "energy_above_hull_meV_per_atom": 0, "magnetic_order": "none"}, "notes_on_the_results": {"notes": ["Aligned by the mean electrostatic potential, HSE06's valence-band top lies 0.20 eV below r²SCAN's, and its conduction-band bottom 0.10 eV above r²SCAN's, whose gap is 0.20 eV with the supercell's settings. Unless it is said below, a deep level stays put while those edges move, so its depth changes by that edge's shift.", "The defect is neutral at every Fermi level, with no level in the gap. No positive state was found to be stable in the gap (though the crossing (+1/0) lies only 0.02 eV inside the valence band). No negative state was found to be stable in the gap (though the crossing (0/−1) lies only 0.06 eV inside the conduction band).", "At a charge of 0, with three unpaired electrons and 83% of the atoms' spin on one Cr, it has 1 N at 1.73 Å and 2 Ge at 2.48 Å, where Ga had 1 N at 1.88 Å and 2 Ge at 2.45 Å.", "With the Fermi level at the valence-band top, the formation energy is 3.32 eV at a charge of +3. By these runs that charge is never stable, and in a larger cell the defect may not keep it.", "At a charge of +2, where it isn't stable, the last carriers may be the band's own, which only so small a cell holds near the defect. Only the nearest neighbours are listed, so longer bonds may be left out.", "The remaining notes are on the crystal's structure and ground state.", "In r²SCAN, a gap as narrow as this crystal's is often half the real one, or less."]}, "run_times": {"this_property": ["Our DFT code, r²SCAN single point (10 atoms, 36 k-points): 8 s on 4 vCPUs (AMD EPYC).", "Our DFT code, HSE06 single point with band energies (10 atoms, 72 k-points, bands at 3 k-points): 1.8 min on 16 vCPUs (AMD EPYC).", "Our DFT code, r²SCAN single point with band energies (10 atoms, 96 k-points, bands at 4 k-points): 13 s on 4 vCPUs (AMD EPYC).", "Our DFT code, r²SCAN DFPT Γ-point phonons, permittivity and Born charges with their ground state (10 atoms, 96 k-points, 672-point k-mesh for the density and further k-points of its own for the field's response): 3.1 min on 16 vCPUs (AMD EPYC).", "pydefect, finite-size charge corrections, 27 runs: 2 to 3 s each on 4 vCPUs, summing to 68 s.", "Its runs, timed or not, include those on the perfect crystal, and any on an element, but not those behind its hull of competing phases."]}}